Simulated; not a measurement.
{"formula": "K2CrO4", "space_group": "Pnma", "property": "the optical frequencies, with the atoms that move in each", "method": {"name": "lattice dynamics at Γ, starting from the crystal as relaxed in PBE", "program": "our DFT code", "run_in": "PBE", "as_run": ["Our DFT code calculated the vibrations at Γ by perturbation theory in PBE, for the relaxed crystal."], "in_general": "The harmonic frequencies at the zone centre of the primitive cell are calculated in the ground state's own method and magnetic order, for a metal or an insulator. They leave out the longitudinal shift, anharmonicity and the rest of the zone, so they can't show that a crystal is stable. Against 15 or more crystals' measurements, r²SCAN's and HSE06's highest frequency was typically 2 or 3% off, more if soft. Our DFT code gives the force constants, or VASP the forces on displaced atoms, from which our own scripts take them. The scripts impose the crystal's symmetry and the acoustic sum rule, and find the modes.", "caveats": ["An imaginary frequency means that in PBE the crystal would distort along that vibration."]}, "notes": ["Our DFT code calculated the vibrations at Γ by perturbation theory in PBE, for the relaxed crystal."], "caution": "Some of these results are doubtful; see the notes after them.", "structure": {"cell": {"a": 7.767, "b": 6.064, "c": 10.562}, "sites": [["K", "4c", -0.0018, 0.25, 0.2004], ["K", "4c", 0.3316, 0.25, 0.9256], ["Cr", "4c", 0.2763, 0.25, 0.5842], ["O", "4c", 0.1834, 0.25, 0.4422], ["O", "4c", 0.4872, 0.25, 0.5687], ["O", "8d", 0.2147, 0.0267, 0.6625]], "relaxed_in": "PBE", "starting_structure": "a measured one from the Crystallography Open Database"}, "values": {"lowest_optical_vibration_at_Γ_in_cm⁻¹": -29, "highest_vibration_at_Γ_without_the_longitudinal_shift_in_cm⁻¹": 930}, "notes_on_the_results": {"notes": ["Optical vibrations at Γ in cm⁻¹, each with the element that has the largest share of its kinetic energy: 29i (57% O), 28i (96% O), 18 (96% O), 29 (66% O), 37 (71% O), 48 (58% O), 53 (43% K), 55 (71% O), 61 (51% O), 65 (80% K), 68 (63% O), 74 (90% K), 75 (53% K), 78 (91% K), 78 (51% K), 80 (62% K), 81 (36% O), 84 (47% K), 86 (51% K), 90 (53% K), 91 (48% O), 92 (44% O), 92 (61% K), 93 (60% O), 97 (73% O), 101 (46% K), 104 (69% O), 108 (71% O), 109 (58% O), 116 (72% K), 117 (62% K), 124 (68% K), 125 (88% K), 127 (63% K), 127 (56% K), 128 (49% O), 129 (85% K), 130 (69% K), 135 (60% K), 136 (61% K), 140 (71% K), 141 (59% K), 149 (69% K), 154 (99% K), 162 (95% K), 336 (100% O), 337 (100% O), 341 (100% O), 342 (100% O), 342 (100% O), 347 (100% O), 347 (100% O), 350 (99% O), 379 (76% O), 382 (76% O), 384 (78% O), 384 (78% O), 385 (78% O), 387 (76% O), 387 (78% O), 392 (78% O), 394 (79% O), 395 (80% O), 395 (77% O), 400 (78% O), 865 (78% O), 867 (87% O), 868 (94% O), 870 (93% O), 880 (87% O), 883 (66% O), 885 (66% O), 885 (77% O), 886 (66% O), 888 (66% O), 893 (73% O), 903 (72% O), 917 (67% O), 919 (69% O), 930 (67% O), 930 (69% O). In a polar crystal these are the transverse frequencies.", "An imaginary frequency means that in PBE the crystal would distort along that vibration. Moving the atoms along the vibration at 29i cm⁻¹ would lower the space group to P2_12_12_1.", "By site, the lowest vibration's kinetic energy is 37% O2, 20% O3, 19% K2, 14% K1 and 10% Cr.", "With an imaginary vibration, no element's frequency in step with its copies is given, nor the root mean square of all."]}, "run_times": {"this_calculation": ["Our DFT code, PBE DFPT Γ-point phonons with their ground state (28 atoms, 36 k-points): 6.4 min on 16 vCPUs (AMD EPYC)."]}}